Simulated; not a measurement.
{"formula": "Zr3SiO8", "space_group": "I-42m", "property": "elastic stiffness", "method": {"name": "r²SCAN, from the stresses under strains of about 1% with the atoms relaxed, at 0 K", "program": "dft", "known_error": "In our tests of r²SCAN on semiconductors and insulators without moments, the bulk modulus was typically 6% from the measured one (167 crystals), and the shear modulus 4%, mostly too high (57)."}, "notes": ["The constants are the independent ones, in Voigt's notation, with x along a and y in the plane of a and b.", "The first three moduli are a polycrystal's, as Hill's means of Reuss's and Voigt's bounds, and they give the sound speeds and the Debye temperature. The hydrostatic bulk modulus is a single crystal's, in the limit of zero pressure. The minimum conductivity is Cahill's estimate of what vibrations alone would carry in the same solid fully disordered, at high temperature, and isn't the crystal's.", "An elastically stable crystal can still have unstable vibrations.", "The remaining notes are on the crystal's structure and ground state.", "The gap in r²SCAN is typically 20 to 30% too narrow, by our tests."], "caution": "Some of these results are doubtful; see the notes after them.", "values": {"bulk_modulus_GPa": 228, "shear_modulus_GPa": 40.1, "young_modulus_GPa": 114, "poisson_ratio": 0.42, "elastically_stable": true, "elastic_constants_GPa": {"C11": 366, "C12": 230, "C13": 131, "C33": 352, "C44": 7.1, "C66": 109}, "density_g_per_cm3": 5.53, "hydrostatic_bulk_modulus_GPa": 226, "bulk_modulus_bounds_GPa": [226, 230], "shear_modulus_bounds_GPa": [16.0, 64.2], "universal_anisotropy_index": 15, "bulk_over_shear_modulus": 5.69, "young_moduli_along_x_y_z_GPa": [214, 214, 295], "linear_compressibilities_along_x_y_z_per_TPa": [1.26, 1.26, 1.91], "longitudinal_sound_speed_km_per_s": 7.13, "transverse_sound_speed_km_per_s": 2.69, "mean_sound_speed_km_per_s": 3.05, "debye_temperature_K": 412, "minimum_lattice_thermal_conductivity_W_per_m_K": 1.4}, "structure": {"cell": {"a": 4.966, "c": 10.455}, "sites": [["Zr", "2a", 0, 0, 0], ["Zr", "4d", 0, 0.5, 0.25], ["Si", "2b", 0, 0, 0.5], ["O", "8i", 0.1893, 0.1893, 0.1613], ["O", "8i", 0.201, 0.201, 0.4161]], "relaxed_in": "r²SCAN", "starting_structure": "a calculated one from the Open Quantum Materials Database"}, "ground_state": {"method": "r²SCAN", "program": "dft", "energy_above_hull_meV_per_atom": 47, "magnetic_order": "none"}, "notes_on_the_results": {"notes": ["The crystal is so anisotropic that its polycrystal's shear modulus, and what follows from that, is only a rough guide."]}, "run_times": {"this_property": ["r²SCAN relaxation in a fixed cell for the elastic constants, 2 runs (12 atoms, 128 k-points, 6 steps): 9 s each on 16 vCPUs (AMD EPYC).", "r²SCAN relaxation in a fixed cell for the elastic constants, 3 runs (12 atoms, 128 k-points): from 5 s (1 step) to 31 s (5 steps) on 4 vCPUs, summing to 56 s.", "Together these used 8.5 vCPU-minutes."]}}